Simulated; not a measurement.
{"title": "H* + H* → H₂(g), at neighbouring atoms of two dimers in one row (Si–H and Si–H) on H-covered Si(001)-2×1, strained by −3.0% in its plane", "sort": "recombinative desorption", "process": "epitaxy on Si from the vapour, or its doping, pretreatment or contamination", "equation": "H* + H* → H₂(g)", "surface": "H-covered Si(001)-2×1, strained by −3.0% in its plane: rows of dimers, eight to a cell. Each dangling bond bears H. The site is neighbouring atoms of two dimers in one row (Si and Si), which each bear H. In the equation, * marks a group on the surface.", "series": [{"series": "recombinative desorption, as the strain changes (reaction: H* + H* → H₂(g); crystal: Si; face: (001)-2×1; cover of the other sites: H; at neighbouring atoms of two dimers in one row (Si–H and Si–H))", "what_changes": "the strain", "here": "strained by −3.0% in its plane"}, {"series": "recombinative desorption, as the site changes (reaction: H* + H* → H₂(g); crystal: Si; face: (001)-2×1; cover of the other sites: H; strain: strained by −3.0% in its plane)", "what_changes": "the site", "here": "at neighbouring atoms of two dimers in one row (Si–H and Si–H)"}, {"series": "recombinative desorption, as the cover of the other sites changes (reaction: H* + H* → H₂(g); crystal: Si; face: (001)-2×1; strain: strained by −3.0% in its plane; at neighbouring atoms of two dimers in one row (Si–H and Si–H))", "what_changes": "the cover of the other sites", "here": "H"}, {"series": "recombinative desorption, as the reaction changes (crystal: Si; face: (001)-2×1; cover of the other sites: H; site: neighbouring atoms of two dimers in one row; strain: strained by −3.0% in its plane)", "what_changes": "the reaction", "here": "H* + H* → H₂(g), at neighbouring atoms of two dimers in one row (Si–H and Si–H)"}, {"series": "recombinative desorption, as the crystal changes (reaction: H* + H* → H₂(g); face: (001)-2×1; cover of the other sites: H; site: neighbouring atoms of two dimers in one row; strain: strained by −3.0% in its plane)", "what_changes": "the crystal", "here": "Si, at neighbouring atoms of two dimers in one row (Si–H and Si–H)"}], "method": {"slab": "The slab has 7 atomic layers, and was built, before its strain, at the bulk's r²SCAN+rVV10 lattice constants. Its lowest two layers are held, as is the underside's ending of H. The top's reconstruction and cover were chosen, and weren't tested against others. For this record DFT relaxed all but the 64 held atoms of the slab's 160 (Si₁₁₂H₄₈), in a periodic cell of 14.91 by 14.91 Å at 90° (2.22 nm²) that is 25 Å high.", "dft": "Plane-wave PAW DFT in our DFT code, with a cutoff of 510 eV (around which the plane waves fade out), the single k-point (0.25, 0.25), Gaussian smearing of 0.02 eV and a dipole correction. Each gas is one molecule in a box, at the same cutoff. Structures were converged on r²SCAN+rVV10's own forces, to 0.03 eV/Å unless a doubt says otherwise, by our optimiser, in which a learned potential only chooses the next point. Each energy is then a single point with a search for lower electronic states, magnetic ones included. The values in HSE06-D3(BJ), rev-vdW-DF2, RPBE and ωB97M-V are such single points on r²SCAN+rVV10's structures, and not those methods' own minima or saddles. RPBE has no dispersion term, so can put a state that dispersion binds, as it does a large adsorbed molecule, far too high.", "search": "Paths were searched with the potential PET-MAD (PET-MAD-S 1.6, learned from r²SCAN without spin), with D3(BJ) added. From 1 choice of reacting atoms it relaxed 95 poses with the bonds half made, tried to climb from 1 of them to saddles, and drove the bonds from 10 other starts, and found 10 paths, repeats included. One of the lowest paths was then tried in DFT. Each saddle has a negative curvature in DFT, and was followed down on both sides. A lower path, or another reaction altogether, may exist.", "zero_point_terms": "They are harmonic, from the vibrations of 11 atoms at and around the reacting bonds, with all the others held. Each is for r²SCAN+rVV10's own states, and needn't suit a method whose value is between others."}, "known_errors": ["This sort of step missed our check against measurements. Against 6 measured barriers to the desorption of H₂ from Si, Ge and diamond, and of HCl and HBr from Ge, with zero-point terms added and the lowest of our mechanisms for each, r²SCAN+rVV10 was off by 0.33 eV on average (15% of their mean size), and too high in 4. On the same structures the error was 0.34 eV (15%) in HSE06-D3(BJ), 0.43 eV (19%) in rev-vdW-DF2, 0.49 eV (21%) in RPBE. Of 8 differences over 0.3 eV between those cases, r²SCAN+rVV10 had the right sign in 8, and was off by 0.63 eV (39%) on average. Most of the references rest on desorption peaks with an assumed prefactor, and are uncertain by about 15%. The largest misses, on diamond, are each for one mechanism. ", "In 94 random steps of this kind, a second search with two to four times the tries found a path more than 0.1 eV lower, or one with no barrier, in 6, where barriers averaged 1.0 eV. Six slower ones hadn't ended, and neither search can find a mechanism that wasn't among its routes.", "On our structures, mostly of non-metals, VASP's single points repeated 133 of r²SCAN+rVV10's barriers to 0.008 eV on average (1% of their mean size), and 159 reaction energies to 0.012 eV (1%). A finer k-mesh moved such values by under 0.01 eV on average (under 1%), and by 0.17 eV at most.", "Energies are electronic ones, extrapolated to no smearing, with no zero-point, thermal or entropy terms and no spin–orbit coupling. They hold for this slab and coverage, and the slab's size wasn't varied for this case."], "reacting_bonds": {"site_and_mechanism": "the two groups join and leave", "bonds_to_form": ["H159–H160"], "bonds_to_break": ["Si11–H159", "Si15–H160"]}, "outcome": "One saddle was found on the path.", "values": [{"quantity": "barrier", "definition": "The energy of the saddle less that of the surface before the step.", "eV": {"r²SCAN+rVV10": 2.34, "HSE06-D3(BJ)": 2.31, "rev-vdW-DF2": 2.11, "RPBE": 2.15, "ωB97M-V": 2.81}, "agreement": "The slab's 4 methods with dispersion span 0.70 eV, or 30% of r²SCAN+rVV10's value.", "zero_point_term_to_add_eV": {"r²SCAN+rVV10": -0.1}}, {"quantity": "reverse barrier", "definition": "The energy of the saddle less that of the path's end.", "eV": {"r²SCAN+rVV10": 0.03, "HSE06-D3(BJ)": 0.02, "rev-vdW-DF2": -0.09, "RPBE": 0.0, "ωB97M-V": 0.1}, "agreement": "The slab's 4 methods with dispersion disagree on the sign, and span 0.19 eV.", "zero_point_term_to_add_eV": {"r²SCAN+rVV10": 0.02}}, {"quantity": "largest rise", "definition": "Each method's own largest rise from one state to a later one, between the reactants and the products, among the states that it calculated. In r²SCAN+rVV10 it's from the surface before the step to the products apart.", "eV": {"r²SCAN+rVV10": 2.35, "HSE06-D3(BJ)": 2.37, "rev-vdW-DF2": 2.28, "RPBE": 2.15, "ωB97M-V": 2.81}, "agreement": "The slab's 4 methods with dispersion span 0.53 eV, or 23% of r²SCAN+rVV10's value.", "zero_point_term_to_add_eV": {"r²SCAN+rVV10": -0.16}}, {"quantity": "reaction energy", "definition": "The energy of the products apart less that of the surface before the step. It's negative where the step releases energy. The surface after is the lowest of 3 relaxed forms.", "eV": {"r²SCAN+rVV10": 2.35, "HSE06-D3(BJ)": 2.37, "rev-vdW-DF2": 2.28, "RPBE": 2.13, "ωB97M-V": 2.76}, "agreement": "The slab's 4 methods with dispersion agree on the sign, and span 0.48 eV, or 20% of r²SCAN+rVV10's value. RPBE, without dispersion, has the same sign as r²SCAN+rVV10.", "zero_point_term_to_add_eV": {"r²SCAN+rVV10": -0.16}}, {"quantity": "reaction energy before anything leaves", "definition": "The energy of the path's end less that of the surface before the step.", "eV": {"r²SCAN+rVV10": 2.31, "HSE06-D3(BJ)": 2.3, "rev-vdW-DF2": 2.2, "RPBE": 2.15, "ωB97M-V": 2.71}, "agreement": "The slab's 4 methods with dispersion agree on the sign, and span 0.51 eV, or 22% of r²SCAN+rVV10's value. RPBE, without dispersion, has the same sign as r²SCAN+rVV10.", "zero_point_term_to_add_eV": {"r²SCAN+rVV10": -0.12}}, {"quantity": "desorption energy of what leaves", "definition": "The energy of the products apart less that of the path's end. It includes the surface's relaxation afterwards, and no barrier to it was searched for.", "eV": {"r²SCAN+rVV10": 0.04, "HSE06-D3(BJ)": 0.08, "rev-vdW-DF2": 0.08, "RPBE": -0.02, "ωB97M-V": 0.05}, "agreement": "The slab's 4 methods with dispersion agree on the sign, and span 0.04 eV.", "zero_point_term_to_add_eV": {"r²SCAN+rVV10": -0.04}}], "rate_constants": {"about": "log₁₀ of rates in s⁻¹ over one saddle at one site, by harmonic transition-state theory. Each takes its method's energies, and r²SCAN+rVV10's quantum vibrations of the atoms that the zero-point terms cover, with those under 50 cm⁻¹ raised to that. The spread is that of the methods with dispersion. It isn't the whole error, since tunnelling, other paths, anharmonic motion and the other atoms' entropy are left out. None is given where a barrier is too low for the theory, or from a molecule that the method binds by under 3kT. They haven't been checked against measurements, and aren't rates of growth or etching.", "tables": [{"of": "From the surface before the step over the saddle.", "rates": [{"celsius": 400, "log10_per_second": {"r²SCAN+rVV10": -3.0, "HSE06-D3(BJ)": -2.7, "rev-vdW-DF2": -1.2, "RPBE": -1.5, "ωB97M-V": -6.5}, "spread_in_decades": 5.3}, {"celsius": 600, "log10_per_second": {"r²SCAN+rVV10": 1.0, "HSE06-D3(BJ)": 1.2, "rev-vdW-DF2": 2.4, "RPBE": 2.2, "ωB97M-V": -1.7}, "spread_in_decades": 4.1}, {"celsius": 800, "log10_per_second": {"r²SCAN+rVV10": 3.6, "HSE06-D3(BJ)": 3.7, "rev-vdW-DF2": 4.7, "RPBE": 4.5, "ωB97M-V": 1.4}, "spread_in_decades": 3.3}, {"celsius": 1000, "log10_per_second": {"r²SCAN+rVV10": 5.3, "HSE06-D3(BJ)": 5.4, "rev-vdW-DF2": 6.2, "RPBE": 6.1, "ωB97M-V": 3.4}, "spread_in_decades": 2.8}]}]}, "states": {"about": "All of these are r²SCAN+rVV10's, unless a key names another method. An atom's number is its place in the cell, and a bonded neighbour is any atom within about 1.3 times the sum of the covalent radii, which at a saddle can be a mere contact. Energies count from the surface before the step, with any arriving gas far away. An imaginary wavenumber is from DFT's curvature along a direction that the optimiser's model gave, so its size is a lower limit. Stiff vibrations are the harmonic ones above 1300 cm⁻¹, of the atoms around the reacting bonds alone. Bader's charges are left out where their basins were doubtful, and on a slab with covalent bonds between like atoms, where their signs can mislead. Löwdin's are on another scale, and are too positive by the electrons that their orbitals miss, as their mean shows. Atoms' moments are Hirshfeld's. A slab's gap and edges are those of the whole thin slab at its k-points, surface states and underside included, so they aren't the material's own. Those points omit Γ, so they can overstate even the slab's gap, and serve only to compare states. Where a molecule has no bound empty level, its LUMO is a state of its box. The dipole is the whole cell's, and is positive where its positive end is on top.", "in_order": [{"state": "the surface before the step", "is": "a minimum", "energy_eV": 0.0, "lengths_Å": {"H159–H160": 3.73, "Si11–H159": 1.49, "Si15–H160": 1.49}, "stiff_vibrations_per_cm": [2158, 2160, 2163, 2166], "bonded_neighbours_Å": {"Si11": "H159 1.49, Si23 2.33, Si27 2.33, Si12 2.40", "Si15": "H160 1.49, Si31 2.33, Si27 2.33, Si16 2.40", "H159": "Si11 1.49", "H160": "Si15 1.49"}, "loewdin_charges_e": {"Si11": 0.15, "Si15": 0.15, "H159": -0.04, "H160": -0.04, "mean of all atoms": 0.04}, "gap_eV": {"r²SCAN+rVV10": 1.74, "HSE06-D3(BJ)": 2.22}, "band_edges_from_the_vacuum_eV": {"r²SCAN+rVV10": {"highest_filled": -5.13, "lowest_empty": -3.39}, "HSE06-D3(BJ)": {"highest_filled": -5.39, "lowest_empty": -3.17}}, "dipole_e_Å": 0.26}, {"state": "the path's start", "is": "a minimum", "energy_eV": 0.0, "lengths_Å": {"H159–H160": 3.74, "Si11–H159": 1.49, "Si15–H160": 1.49}}, {"state": "the saddle", "is": "a saddle", "energy_eV": 2.34, "lengths_Å": {"H159–H160": 0.78, "Si11–H159": 2.36, "Si15–H160": 2.39}, "angles_deg": {"Si11–H159–H160": 128, "Si15–H160–H159": 128}, "imaginary_wavenumber_per_cm": 243, "stiff_vibrations_per_cm": [2161, 2163, 3530], "bonded_neighbours_Å": {"Si11": "Si27 2.30, Si23 2.32, Si12 2.39", "Si15": "Si27 2.30, Si31 2.32, Si16 2.39", "H159": "H160 0.78", "H160": "H159 0.78"}, "loewdin_charges_e": {"Si11": 0.03, "Si15": 0.02, "H159": 0.02, "H160": 0.02, "mean of all atoms": 0.04}, "moments_muB": {"cell": 0.0, "Si15": 0.38, "Si11": -0.37}, "gap_eV": {"r²SCAN+rVV10": 1.24, "HSE06-D3(BJ)": 1.6}, "dipole_e_Å": 0.24}, {"state": "the path's end", "is": "a minimum", "energy_eV": 2.31, "lengths_Å": {"H159–H160": 0.75, "Si11–H159": 3.06, "Si15–H160": 3.05}, "stiff_vibrations_per_cm": [2162, 2164, 4319], "bonded_neighbours_Å": {"Si11": "Si27 2.31, Si23 2.31, Si12 2.39", "Si15": "Si27 2.31, Si31 2.31, Si16 2.39", "H159": "H160 0.75", "H160": "H159 0.75"}, "loewdin_charges_e": {"Si11": 0.03, "Si15": 0.03, "H159": 0.03, "H160": 0.03, "mean of all atoms": 0.04}, "moments_muB": {"cell": 0.0, "Si15": 0.53, "Si11": -0.53}, "gap_eV": {"r²SCAN+rVV10": 1.25, "HSE06-D3(BJ)": 1.58}, "dipole_e_Å": 0.24}, {"state": "the surface after the step", "is": "a minimum", "stiff_vibrations_per_cm": [2162, 2165], "bonded_neighbours_Å": {"Si11": "Si23 2.31, Si27 2.31, Si12 2.39", "Si15": "Si27 2.31, Si31 2.31, Si16 2.39"}, "loewdin_charges_e": {"Si11": 0.03, "Si15": 0.03, "mean of all atoms": 0.04}, "moments_muB": {"cell": 0.0, "Si15": 0.57, "Si11": -0.57}, "gap_eV": {"r²SCAN+rVV10": 1.23, "HSE06-D3(BJ)": 1.57}, "band_edges_from_the_vacuum_eV": {"r²SCAN+rVV10": {"highest_filled": -5.13, "lowest_empty": -3.9}, "HSE06-D3(BJ)": {"highest_filled": -5.32, "lowest_empty": -3.76}}, "dipole_e_Å": 0.24}, {"state": "the leaving gas", "is": "a molecule of H₂", "lengths_Å": {"H159–H160": 0.74}, "stiff_vibrations_per_cm": [4433], "bonded_neighbours_Å": {"H159": "H160 0.74", "H160": "H159 0.74"}, "loewdin_charges_e": {"H159": 0.04, "H160": 0.04, "mean of all atoms": 0.04}, "homo_lumo_gap_eV": {"r²SCAN+rVV10": 10.91, "HSE06-D3(BJ)": 11.49}}]}, "structures": {"about": "Positions in Å of the reacting groups and the atoms that hold them, with the vacuum along +z. The slab is periodic in its plane, so two bonded atoms may be printed a cell apart. The minima and saddles are r²SCAN+rVV10's.", "the path's start": "Si11 8.13 7.45 15.20; Si12 10.52 7.46 15.20; Si15 8.13 11.19 15.20; Si16 10.52 11.19 15.20; Si23 7.55 5.59 13.94; Si27 7.55 9.32 13.94; Si31 7.55 13.05 13.94; H159 7.55 7.45 16.58; H160 7.55 11.19 16.58", "the saddle": "Si11 8.14 7.47 15.15; Si12 10.53 7.46 15.20; Si15 8.14 11.17 15.16; Si16 10.53 11.19 15.20; Si23 7.54 5.59 13.95; Si27 7.52 9.32 13.93; Si31 7.54 13.05 13.95; H159 7.78 8.91 17.00; H160 7.79 9.69 17.00", "the path's end": "Si11 8.14 7.44 15.15; Si12 10.53 7.45 15.20; Si15 8.14 11.20 15.16; Si16 10.53 11.19 15.20; Si23 7.54 5.58 13.92; Si27 7.51 9.32 13.98; Si31 7.54 13.06 13.92; H159 7.91 8.95 17.80; H160 7.91 9.70 17.80"}, "run_times": ["relaxations with the learned potential PET-MAD and D3(BJ) (160 atoms): 32 s on 8 vCPUs (AMD EPYC).", "search for the step's paths with the learned potential PET-MAD and D3(BJ) (160 atoms): 832 s on 16 vCPUs (AMD EPYC).", "r²SCAN+rVV10 relaxation in our DFT code, with the learned potential PET-MAD choosing the steps, 4 runs (158 to 160 atoms): 67 to 229 s each on 16 vCPUs (AMD EPYC).", "r²SCAN+rVV10 single point in our DFT code, with a search for lower electronic states, 8 runs (158 to 160 atoms): 133 to 410 s each on 16 vCPUs (AMD EPYC, Intel Xeon).", "r²SCAN+rVV10 search for saddles and their ends in our DFT code, with the learned potential PET-MAD choosing the steps (160 atoms): 1,143 s on 16 vCPUs (AMD EPYC).", "r²SCAN+rVV10 relaxation of a molecule in our DFT code, with the learned potential PET-MAD choosing the steps (2 atoms): 31 s on 8 vCPUs (Intel Xeon).", "r²SCAN+rVV10 single point of a molecule in our DFT code, with a search for lower electronic states (2 atoms): 29 s on 8 vCPUs (AMD EPYC).", "rev-vdW-DF2 single point of a molecule in our DFT code, with a search for lower electronic states (2 atoms): 16 s on 8 vCPUs (AMD EPYC).", "RPBE single point of a molecule in our DFT code, with a search for lower electronic states (2 atoms): 10 s on 8 vCPUs (AMD EPYC).", "HSE06-D3(BJ) single point of a molecule in our DFT code, with a search for lower electronic states (2 atoms): 16 s on 8 vCPUs (AMD EPYC).", "ωB97M-V single point of a molecule in our DFT code, with a search for lower electronic states (2 atoms): 46 s on 8 vCPUs (AMD EPYC).", "rev-vdW-DF2 single point in our DFT code, with a search for lower electronic states (160 atoms): 73 s on 16 vCPUs (AMD EPYC).", "RPBE single point in our DFT code, with a search for lower electronic states (160 atoms): 67 s on 16 vCPUs (AMD EPYC).", "HSE06-D3(BJ) single point in our DFT code, with a search for lower electronic states (160 atoms): 20 s on one H200.", "ωB97M-V single point in our DFT code, with a search for lower electronic states (160 atoms): 55 s on one H200.", "rev-vdW-DF2 single points on 3 structures in our DFT code, with a search for lower electronic states (160 atoms): 1,046 s on 16 vCPUs (Intel Xeon).", "RPBE single points on 3 structures in our DFT code, with a search for lower electronic states (160 atoms): 1,226 s on 16 vCPUs (Intel Xeon).", "HSE06-D3(BJ) single points on 3 structures in our DFT code, with a search for lower electronic states (160 atoms): 57 s on one H200.", "ωB97M-V single points on 3 structures in our DFT code, with a search for lower electronic states (160 atoms): 246 s on one H200.", "r²SCAN+rVV10 force constants by finite differences in our DFT code, 4 runs (158 to 160 atoms): 856 to 3,686 s each on 16 vCPUs (AMD EPYC).", "r²SCAN+rVV10 force constants by finite differences in our DFT code (2 atoms): 37 s on 8 vCPUs (AMD EPYC)."]}